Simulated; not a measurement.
{"step": "SiH2Cl* → SiHCl* + H*", "face": "ZrSi₂(021)", "about": "Part of a network of reactions for the thermal atomic layer deposition of ZrSi2 on itself. The slab was cut from the crystal at rev-vdW-DF2's lattice (a = 3.698, b = 14.789, c = 3.674 Å), and is 8.9 Å thick, with its lowest 56% of atoms held and Si outermost. In rev-vdW-DF2 it had the lowest surface energy, by only 2.8%, of 36 endings of 9 low-index faces that aren't polar, each in its smallest cell, at chemical potentials midway between those of the film's equilibria with its two neighbouring solids. In rev-vdW-DF2's tests of this slab with Cl, CO and an adatom, a finer k-mesh than the energies' moved an energy of adsorption by up to 0.02 eV (1.3%), a wider cell (where the site was the same) by 0.03 eV (2.3%), and more held layers by 0.10 eV (7.1%), where the percentages are of those energies' mean size. By rev-vdW-DF2's static energies this ending would take up more Si even at the film's Si-poor limit, so a lone fragment here binds to a face that would probably be partly covered.", "method": "Plane-wave PAW DFT in our DFT code. rev-vdW-DF2 made the structures and vibrations, from starts that learned potentials proposed, and r²SCAN+rVV10, optB88-vdW and RPBE are single points on those structures. optB88-vdW is close kin to rev-vdW-DF2, so their agreement shows little, and RPBE has no dispersion, so it binds large fragments too weakly. A star marks what is adsorbed. Each fragment is alone in its cell on a clean face, where a film that grows is crowded and rough. Energies are electronic, with no zero-point energy unless they say so. The slab is Zr18Si36, with its lowest 30 atoms held, in a cell of 0.92 nm² by 25 Å, with a dipole correction. Its k-mesh is 2×2 shifted for structures and 3×3 for energies, which are extrapolated from a Gaussian smearing of 0.2 eV. Each energy had a search for lower electronic states. rev-vdW-DF2's also tested for a magnet, and the other methods have spin only where it found one. Wavenumbers are with the slab held still, so by the reduced mass the stretch of a bond to one of its atoms is too low, by up to about half where that atom is much the lighter. Reactants and products are each at their lowest found, and apart, from runs that aren't among those timed here. Atoms count as bonded within 1.22 times the sum of their covalent radii plus 0.1 Å, and hollows of different stacking aren't told apart.", "search": "The learned potential PET-MAD began 18 scans and 40 guesses with the bonds half made, and refined the lowest, which it also tried at 24 other places. Another learned potential climbed from 32 copies of the lowest tops. DFT tried 4 of the lowest paths, and a lower one may exist. Moves between sites and conformers are taken to be faster than the step. One calculator jumped between all these structures, which is the likely cause of any warning on its trajectory's energy.", "known_errors": ["Against 15 barriers of small molecules on Ru, Rh, Ir and NiAl, derived from measurements (three are those of functionals that match molecular beams, one of them RPBE), the mean absolute error was 0.41 eV (46% of the mean size) in rev-vdW-DF2, 0.50 (55%) in r²SCAN+rVV10, 0.35 (39%) in optB88-vdW and 0.16 (18%) in RPBE. On average rev-vdW-DF2 put the 7 from the gas 0.56 eV (77%) too low, the 5 splittings on the surface 0.29 eV (31%) too low and the 3 recombinations 0.28 eV (22%) too high. In rev-vdW-DF2, 29 differences between them of over 0.2 eV (0.87 on average) were 58% off, and 86% had the right sign. So rev-vdW-DF2 missed our pass mark (0.2 eV and 25%, with differences under 50% off and 85% right in sign). RPBE met it. Trends between faces are barely tested. No measured case had a halogen, a precursor or a large ligand, or was on Mo or a silicide.", "A random 162 steps were searched again on PET-MAD alone, about three times as hard and from another seed. In rev-vdW-DF2 its top was over 0.1 eV lower (about 14% of a typical barrier) in 24, and that much higher in 11. Only 10 of the lower ones were converged saddles that lead to the products, and those were at most 0.5 eV lower.", "As a test of the program alone, VASP made r²SCAN+rVV10 single points on the same structures for 1099 steps of smaller fragments without spin. Its barriers differed from our DFT code's by a mean 0.004 eV (0.6% of their mean size), and by at most 0.03."], "outcome": "The top is a saddle that was converged on DFT's forces, with a negative curvature along its mode. DFT relaxations from its two sides gave the structures before and after it. Those could stop at 0.05 eV/Å, so either may be a shelf and no true minimum.", "top_above_the_reactants_eV": {"rev-vdW-DF2": 0.45, "r²SCAN+rVV10": 0.49, "optB88-vdW": 0.54, "RPBE": 0.64, "range": "0.19 eV, 36% of their mean size (0.09 eV without RPBE)"}, "reaction_energy_eV": {"rev-vdW-DF2": -0.28, "r²SCAN+rVV10": -0.39, "optB88-vdW": -0.22, "RPBE": -0.3, "range": "0.17 eV, 57% of their mean size (0.17 eV without RPBE)", "signs": "agree"}, "rates": {"about": "By transition-state theory, at kT/h over the highest in free energy of the top and the two sides, with no tunnelling, diffusion or count of equivalent paths. Where two fragments meet, a constant is per site, and is to be multiplied by both coverages. The adsorbate's atoms vibrate harmonically on a rigid slab, with imaginary modes and those under 50 cm⁻¹ raised to that, which understates the entropy of what is loosely bound.", "°C": [200, 300, 400], "forward": {"rev-vdW-DF2_zero_point_change_to_the_top_eV": -0.1, "rev-vdW-DF2_prefactor_over_the_top_at_300_°C_per_s": "3.0e+12", "log10_rate_constant_per_s": {"rev-vdW-DF2": [8.7, 9.4, 9.9], "r²SCAN+rVV10": [8.2, 9.0, 9.6], "optB88-vdW": [7.7, 8.6, 9.2], "RPBE": [6.7, 7.8, 8.5], "range": [2.0, 1.6, 1.4], "range_without_RPBE": [1.0, 0.8, 0.7]}}, "backward": {"rev-vdW-DF2_zero_point_change_to_the_top_eV": -0.06, "rev-vdW-DF2_prefactor_over_the_top_at_300_°C_per_s": "2.9e+12", "log10_rate_constant_per_s": {"rev-vdW-DF2": [5.3, 6.6, 7.5], "r²SCAN+rVV10": [3.6, 5.2, 6.3], "optB88-vdW": [4.9, 6.3, 7.2], "RPBE": [3.0, 4.7, 5.9], "range": [2.3, 1.9, 1.6], "range_without_RPBE": [1.7, 1.4, 1.2]}}}, "in_rev-vdW-DF2": {"apart": {"SiH2Cl*": "Si to 1 Si and 1 Zr; H to 1 Zr", "H*": "H to 1 Si and 1 Zr", "SiHCl*": "Si to 2 Si and 1 Zr"}, "along_the_path": {"before": {"eV_against_the_top_on_the_structures_mesh": -0.2, "parting_Si1–H2_Å": 1.65, "bonded": "Si to 2 Si and 2 Zr; H to 1 Zr; Cl to 1 Zr"}, "top": {"eV_against_the_top_on_the_structures_mesh": 0.0, "parting_Si1–H2_Å": 2.1, "bonded": "Si to 2 Si and 2 Zr; H to 1 Zr; Cl to 1 Zr"}, "after": {"eV_against_the_top_on_the_structures_mesh": -0.04, "parting_Si1–H2_Å": 2.57, "bonded": "Si to 2 Si and 2 Zr; H to 1 Si and 1 Zr; Cl to 1 Zr"}}, "at_the_top": {"bonds_to_the_slab_Å": {"Si1–Si(s)": [2.33, 2.44], "Si1–Zr(s)": [2.87, 3.21], "H2–Zr(s)": [2.01], "Cl4–Zr(s)": [2.85]}, "own_bonds_Å": {"Si1–H3": 1.49, "Si1–Cl4": 2.26}, "bader_charge_e": -0.66, "bader_charges_e": {"Si1": 1.08, "H2": -0.43, "H3": -0.6, "Cl4": -0.71}, "work_function_eV": {"clean": 4.95, "with_it": 4.83}, "d_band_centre_of_the_bonded_atoms_when_clean_eV": 1.29, "largest_move_of_a_slab_atom_Å": 0.16, "wavenumbers_cm-1": "549i 99 107 135 248 301 316 502 661 719 1256 2127", "structure_Å": "Si1 0.00 0.00 1.05; H2 -1.52 -1.32 0.43; H3 -0.41 -0.40 2.43; Cl4 1.18 1.85 1.58; Zr(s) 1.61 1.59 -1.23; Zr(s) -0.53 -1.55 -1.30; Si(s) -1.27 1.21 -0.49; Si(s) 1.98 -1.06 0.11"}}, "run_times": ["a search for a fragment's poses with the learned potential PET-MAD (58 atoms): 134 s on 16 vCPUs (Intel Xeon).", "a search for a step's saddles with the learned potential PET-MAD (58 atoms): 561 s on 16 vCPUs (Intel Xeon).", "rev-vdW-DF2 search for a saddle and its ends in our DFT code, with the learned potential PET-MAD choosing the steps, 2 runs (58 atoms): 110 to 241 s each on 16 vCPUs (AMD EPYC, Intel Xeon).", "rev-vdW-DF2 relaxation of a slab in our DFT code (54 atoms): 18 s on 16 vCPUs (AMD EPYC).", "rev-vdW-DF2 single point on a slab in our DFT code, with a search for lower electronic states, 3 runs (54 to 58 atoms): 11 to 148 s each on 16 vCPUs (AMD EPYC).", "r²SCAN+rVV10 single point on a slab in our DFT code, with a search for lower electronic states, 2 runs (54 to 58 atoms): 105 to 127 s each on 16 vCPUs (Intel Xeon).", "optB88-vdW single point on a slab in our DFT code, with a search for lower electronic states, 2 runs (54 to 58 atoms): 16 to 50 s each on 16 vCPUs (AMD EPYC, Intel Xeon).", "RPBE single point on a slab in our DFT code, with a search for lower electronic states, 2 runs (54 to 58 atoms): 11 to 16 s each on 16 vCPUs (AMD EPYC).", "searches for saddles and their ends with a learned potential, and not DFT (58 atoms): 15 s on one shared H100.", "rev-vdW-DF2 force constants of an adsorbate by finite differences in our DFT code (58 atoms): 282 s on 16 vCPUs (Intel Xeon)."]}